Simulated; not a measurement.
{"formula": "Ti3Pd", "space_group": "Pm-3n", "property": "orbital make-up of the electronic states", "method": {"name": "r²SCAN, with Löwdin's projections of the states", "program": "our DFT code", "known_error": "In our tests on 61 crystals, our DFT code and VASP agreed within 0.05 eV on a centre and 1 point on a share nine times in ten, but another choice of orbitals often changes a share by 10 to 60% of itself, and typically moves a centre by 0.1 eV, or by 0.3 for an early metal's d and 0.7 for a metal's p."}, "notes": ["Our DFT code projects the states on free atoms' orbitals, made orthogonal by Löwdin's method, and our own script averages over energy, so counts and shares are approximate.", "A shell's centre is the mean energy of the middle 80% of its filled states, over all its element's atoms, and its marks are the means around their 10% and 90% points. Its count includes its share of the bonds, so a formally empty shell has one too.", "Energies are from the Fermi level, and states are counted down to −12 eV, or −17 for Ti 3d. A shell may have gaps between its marks, so its centre is a mean and needn't be a level. Weight in a distant band can pull a mark far out, and the centre too.", "Densities of states are of both spins, and are converged to about 5%, except beside narrow peaks and in dips. Those at the Fermi level are averaged over about 0.1 eV, so beside a steep edge they take in its tail.", "The rest of the states lies in shells that aren't named, such as most elements' outer s, or in no orbital, as between the atoms. Most metals' empty p shells aren't projected on, so their neighbours' counts and shares take in part of that weight."], "caution": "The crystal's structure or ground state is in some doubt; see the notes after the results.", "values": {"filled_shells": {"Ti 3d": {"electrons_per_atom": 2.9, "centre_eV": -1.32, "lower_mark_eV": -3.9, "upper_mark_eV": -0.3}, "Pd 4d": {"electrons_per_atom": 9.1, "centre_eV": -3.94, "lower_mark_eV": -4.4, "upper_mark_eV": -2.9}}, "states_at_the_fermi_level_per_eV_per_atom": 0.86, "mean_states_per_eV_per_atom_in_ranges_from_the_fermi_level": {"−1.5 to 0 eV": 1.3, "−0.3 to 0 eV": 0.76, "0 to 0.3 eV": 1.0, "0 to 1.5 eV": 1.2}, "shares_at_the_fermi_level_percent": {"Ti 3d": 82, "Pd 4d": 4, "the rest": 14}, "states_at_the_fermi_level_per_eV_per_atom_of_its_element": {"Ti 3d": 0.94, "Pd 4d": 0.15}}, "structure": {"cell": {"a": 5.054}, "sites": [["Ti", "6c", 0.25, 0, 0.5], ["Pd", "2a", 0, 0, 0]], "relaxed_in": "r²SCAN", "starting_structure": "a calculated one from the Materials Project"}, "ground_state": {"method": "r²SCAN", "program": "our DFT code", "energy_above_hull_meV_per_atom": 0, "magnetic_order": "ferrimagnetic", "kind_of_order_is_decided_in_this_method": false}, "notes_on_the_results": {"notes": ["Within 1.5 eV of the Fermi level the density of states, per eV and atom and averaged over about 0.1 eV, is highest (1.90) at −0.85 eV. It stays above half of that from −1.33 to −0.28 eV. Within 1.5 eV of the Fermi level it is lowest (0.49) at the lower end of that range.", "The remaining notes are on the crystal's structure and ground state.", "The magnetic order is undecided, since the lowest states are too close to rank with confidence. DFT often gives a metal weak moments that the real one lacks, so this one's may not be real."]}, "run_times": {"this_property": ["Our DFT code, r²SCAN single point with density of states (8 atoms, 7×7×7 k-mesh, 13×13×13 k-mesh for the density of states, spin-polarised): 22 s on 16 vCPUs (AMD EPYC)."]}}